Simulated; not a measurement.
{"formula": "CaBr2", "space_group": "P4_2/mnm", "property": "relaxed structure and ground state", "method": {"name": "revPBE", "program": "dft", "in_general": "The crystal is relaxed with density functional theory in a plane-wave PAW code, using revPBE, a GGA functional, with spin. DFT starts from a learned potential's guess (PET-MAD or PET-OMat) where that lies near the starting structure, and from the starting structure too where the guess goes far. A few collinear magnetic orders are tried wherever a moment survives, and the relaxation keeps the starting symmetry unless such an order lowers it. All this is at 0 K, for perfectly ordered crystals, without zero-point energy, spin–orbit coupling, a Hubbard U or long-range dispersion forces."}, "structure": {"cell": {"a": 6.988, "c": 4.455}, "sites": [["Ca", "2a", 0, 0, 0], ["Br", "4f", 0.304, 0.304, 0]], "relaxed_in": "revPBE", "starting_structure": "a measured one from the Crystallography Open Database", "before_relaxation": {"space_group": "Pnnm", "cell": {"a": 6.584, "b": 6.871, "c": 4.342}, "sites": [["Ca", "2a", 0, 0, 0], ["Br", "4g", 0.275, 0.325, 0]]}}, "values": {"volume_Å3_per_atom": 36.26, "density_g_per_cm3": 3.05, "formation_energy_eV_per_atom": -2.024, "band_gap_eV": 4.57, "least_direct_gap_eV": 4.57, "magnetic_order": "none"}, "measured": ["Measured at an unlisted temperature, in space group Pnnm: a = 6.584 Å, b = 6.871 Å and c = 4.342 Å (Brackett et al., Journal of Inorganic and Nuclear Chemistry 25, 1295, 1963; COD 4031227). The relaxed volume is 10.8% larger. The relaxed crystal is more symmetric than the measured one: its cell's shape differs by strains of up to 2.5%, and its atoms are displaced by up to 0.24 Å."], "notes_on_the_results": {"notes": ["Relaxed CaBr₂: space group P4_2/mnm, 6 atoms in the primitive cell, 36.26 Å³ per atom, 3.05 g/cm³", "The crystal began in space group Pnnm with 6 atoms in the primitive cell, and ended within 0.03 Å of this higher symmetry.", "Neighbours: Ca has 6 Br (4 at 2.95 and 2 at 3.00 Å) [CaBr₆ octahedron, angles 82 to 98°]. Br has 3 Ca (2 at 2.95 and 1 at 3.00 Å).", "Formation energy: −2.024 eV per atom, from fcc Ca (space group Fm-3m) and solid Br₂ (space group Cmce).", "Magnetism: no moments survive from a start with parallel spins.", "Band gap (revPBE): 4.57 eV, direct, at Γ."]}, "run_times": {"this_calculation": ["revPBE single point (6 atoms, 48 k-points, spin-polarised): 7 s on 4 vCPUs (Intel Xeon).", "revPBE relaxation, 3 runs (6 atoms): from 8 s (48 k-points, 2 steps) to 12 s (48 k-points, 8 steps) on 4 vCPUs (Intel Xeon), summing to 30 s.", "revPBE single point with band energies, 2 runs (6 atoms, 48 k-points): 6 s (bands at 4 k-points) and 10 s (bands at 84 k-points) on 4 vCPUs (Intel Xeon).", "Together these used 3.5 vCPU-minutes."]}}